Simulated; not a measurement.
{"formula": "HfPd12Cu6", "space_group": "R-3", "property": "Bader charges", "method": {"name": "r²SCAN, with Bader's analysis of the density", "program": "our DFT code", "known_error": "In our tests on over 100 crystals, our DFT code's and VASP's mean charges of an element differed by 0.01 e in the median, and by about 0.3 e at most, in perchlorates, where our DFT code's match a calculation with all the electrons."}, "notes": ["A Bader charge is not an oxidation state: in a salt it's usually smaller, and in an alloy it also counts how the atoms share the space.", "Our own script averages the atoms' charges, and gives any maximum of the density on a bond between two like atoms of a non-metal or metalloid to those atoms.", "Electrons between the atoms, as in an electride, count as an atom's unless the density has a maximum there.", "The values leave out spin–orbit coupling."], "values": {"mean_charges_e": {"Hf": 1.87, "Pd": -0.28, "Cu": 0.25}, "mean_basin_volumes_Å3": {"Hf": 11.8, "Pd": 15.7, "Cu": 11.6}}, "structure": {"cell": {"a": 11.805, "c": 6.703}, "sites": [["Hf", "3a", 0, 0, 0], ["Pd", "18f", 0.0123, 0.1408, 0.6644], ["Pd", "18f", 0.0653, 0.5603, 0.6718], ["Cu", "18f", 0.0343, 0.2801, 0.3257]], "relaxed_in": "r²SCAN", "starting_structure": "a calculated one from the Alexandria database"}, "ground_state": {"method": "r²SCAN", "program": "our DFT code", "energy_above_hull_meV_per_atom": 40, "magnetic_order": "none"}, "run_times": {"this_property": ["Our DFT code, r²SCAN single point with Bader charges (19 atoms, 392 k-points): 61 s on 16 vCPUs (Intel Xeon)."]}}